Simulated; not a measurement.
{"formula": "RbPSe6", "space_group": "Pca2_1", "property": "relaxed structure and ground state", "method": {"name": "PBE+D3", "program": "dft", "in_general": "The crystal is relaxed with density functional theory in a plane-wave PAW code, using PBE+D3, with spin. That is PBE, a GGA functional, with the D3(BJ) correction for dispersion forces. DFT starts from a learned potential's guess (PET-MAD or PET-OMat) where that lies near the starting structure, and from the starting structure too where the guess goes far. A few collinear magnetic orders are tried wherever a moment survives, and the relaxation keeps the starting symmetry unless such an order lowers it. All this is at 0 K, for perfectly ordered crystals, without zero-point energy, spin–orbit coupling or a Hubbard U."}, "structure": {"cell": {"a": 11.835, "b": 6.761, "c": 11.187}, "sites": [["Rb", "4a", 0.1312, 0.1871, 0], ["P", "4a", 0.171, 0.7713, 0.3081], ["Se", "4a", 0.0899, 0.671, 0.1291], ["Se", "4a", 0.0999, 0.2654, 0.687], ["Se", "4a", 0.1269, 0.082, 0.3389], ["Se", "4a", 0.1277, 0.9354, 0.6038], ["Se", "4a", 0.1375, 0.5607, 0.4524], ["Se", "4a", 0.1395, 0.7399, 0.7836]], "relaxed_in": "PBE+D3", "starting_structure": "a measured one from the Crystallography Open Database", "before_relaxation": {"space_group": "Pca2_1", "cell": {"a": 11.776, "b": 6.858, "c": 11.46}, "sites": [["Rb", "4a", 0.1322, 0.19, 0], ["P", "4a", 0.166, 0.7753, 0.3067], ["Se", "4a", 0.0851, 0.679, 0.1334], ["Se", "4a", 0.103, 0.256, 0.6888], ["Se", "4a", 0.126, 0.0779, 0.3351], ["Se", "4a", 0.1291, 0.9362, 0.6114], ["Se", "4a", 0.1344, 0.5654, 0.4426], ["Se", "4a", 0.1461, 0.7378, 0.7781]]}}, "values": {"volume_Å3_per_atom": 27.97, "density_g_per_cm3": 4.38, "formation_energy_eV_per_atom": -0.336, "band_gap_eV": 1.69, "least_direct_gap_eV": 1.75, "magnetic_order": "none"}, "measured": ["Measured at an unlisted temperature: a = 11.776 Å, b = 6.858 Å and c = 11.460 Å (Chung et al., Inorganic Chemistry, 2004; COD 4310931). The relaxed volume is 3.3% smaller. In the measured cell, the relaxed fractional coordinates put every atom within 0.12 Å of its measured place. One Se atom's nearest Se in the measured crystal lies at 2.35 Å, and in the relaxed one those two lie 2.41 Å apart. Either the calculation or the measurement may be at fault, since published coordinates are often much less sure than the cell."], "notes_on_the_results": {"notes": ["Relaxed RbPSe₆: space group Pca2_1, 32 atoms in the primitive cell, 27.97 Å³ per atom, 4.38 g/cm³", "Neighbours: Rb has 12 Se at 3.38 to 3.99 Å [2 more Se at 4.45 to 4.54 Å]. P has 4 Se (2 at 2.19, 1 at 2.27 and 1 at 2.32 Å). Se1 has 1 P at 2.32 Å, 1 Se at 2.38 Å (P–Se–Se 96°) and 2 Rb at 3.61 and 3.81 Å. Se2 and Se4 have 2 Se at 2.38 to 2.44 Å (101° apart) and 2 Rb at 3.38 to 3.85 Å. Se3 has 1 P at 2.19 Å and 3 Rb (1 at 3.46, 1 at 3.86 and 1 at 3.99 Å). Se5 has 1 P at 2.19 Å and 2 Rb at 3.65 and 3.76 Å. Se6 has 1 P at 2.27 Å, 1 Se at 2.41 Å (P–Se–Se 96°) and 1 Rb at 3.87 Å. The shortest Rb–P distance is 4.18 Å.", "Formation energy: −0.336 eV per atom, from bcc Rb (space group Im-3m), black P (space group Cmce; measured enthalpies usually start from red P or else from white P, which lies higher) and trigonal Se (space group P3_121).", "Magnetism: no moments survive from a start with parallel spins.", "Band gap (PBE+D3): 1.69 eV, indirect, from a point near k = (0.5, 0.07, 0.45) to a point near k = (0.29, 0.21, 0). The least direct gap is 1.75 eV, at a point near k = (0.32, 0.14, 0.04). Here k is in the reciprocal axes of the conventional cell."]}, "run_times": {"this_calculation": ["The learned potential PET-MAD, first guess at the structure, which DFT may not use (32 atoms): 13 s on 4 vCPUs (AMD EPYC).", "PBE+D3 single point (32 atoms, 12 k-points, spin-polarised): 57 s on 4 vCPUs (AMD EPYC).", "PBE+D3 single point (32 atoms, 54 k-points): 25 s on 16 vCPUs (AMD EPYC).", "PBE+D3 relaxation (32 atoms, 12 k-points, 11 steps): 37 s on 16 vCPUs (AMD EPYC).", "PBE+D3 single point with band energies, 5 runs (32 atoms, 12 k-points): from 16 s (bands at 13 k-points) to 85 s (bands at 47 k-points) on 16 vCPUs, summing to 3.3 min.", "s-dftd3, D3 dispersion energies at several volumes (32 atoms): 1 s on 4 vCPUs (AMD EPYC).", "Together these used 74 vCPU-minutes."]}}